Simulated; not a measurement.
{"material": "amorphous In₁₇Se₈₃", "family": "infrared chalcogenide glasses", "design": {"base": "Se", "second": "In", "second_percent": 17, "third": null, "third_percent": 0, "fourth": null, "fourth_percent": 0}, "nominal_atomic_percent": {"In": 17.0, "Se": 83.0}, "method": "One cell of this glass, which learned potentials quenched from the melt and DFT then relaxed. One cell's values scatter about the glass's. The melts were cooled under a load, which was chosen to bring six trial glasses near their measured densities. So fast a quench leaves more disorder than a real glass has, and the composition may really crystallise or unmix. VASP then calculated the cells in r²SCAN+rVV10 at one k-point, without spin. A cell counts as relaxed if no force is over 0.15 eV/Å. A learned potential proposes how the ions follow a strain or a field, and directions in which it slides are pinned. That can leave one cell's modulus a fifth too high. The moduli are Voigt's averages, an upper bound. Neighbours are counted within 0.4 Å of the sum of their covalent radii but not across four-membered rings, and their means are over the atoms. The mean bond length averages each kind of bond's median. The formation energy is from the elements' crystals and molecules, whose runs had their own cutoff and k-meshes, with no correction. The electrons' responses are plain r²SCAN's. The spectrum is of independent electrons on a finer mesh, with the empty bands raised by HSE06's shift. Tauc's line is fitted where α is 100,000 to 400,000 per cm. The index is at 1550 nm, from that spectrum alone. The index leaves out the defects' absorption, below the Tauc gap or under 0.25 eV in r²SCAN. A nearly gapless cell's index can be a fifth from the others'.", "check_against_measurements": {"summary": "Against measurements on chalcogenide films and glasses, this method's mean error, and its root-mean-square error in a change, were: density 3% low and 4% (32 cases, and 1 with no value); Young's modulus 14% low and 20% (32 cases); index 7% high and 11% (18 cases); dielectric constant κ 4% high and 24% (8 cases, and 2 with no value); Tauc gap 22% low and 29% (27 cases). Over amorphous materials of all sorts, they were 1% high and 2% for 50 bond lengths, and 1% high and 13% for 53 coordination numbers. Between like materials the Tauc gap did no better than predicting no change. There were too few cases to judge dielectric constant κ. No formation energy or thermal conductivity was compared.", "properties": {"density": {"bar": "met", "least_change_taken_as_resolved": "10%"}, "Young's modulus": {"bar": "missed, with an error in a change of 20%, against a bar of 13% and 44% for predicting no change", "least_change_taken_as_resolved": "22%"}, "refractive index": {"bar": "missed, with an error in a change of 11%, against a bar of 3.5% and 22% for predicting no change", "least_change_taken_as_resolved": "13%"}, "mean bond length": {"bar": "missed, with an error in a change of 2.7% among films, against a bar of 2% and 22% for predicting no change", "least_change_taken_as_resolved": "4%"}, "mean coordination number": {"bar": "missed, with an error in a change of 13% (15% among films), against a bar of 10% and 69% for predicting no change", "least_change_taken_as_resolved": "17%"}}, "failed": {"Tauc gap, between like materials": "an error in a change of 29%, against a bar of 9% and 24% for predicting no change"}}, "atoms_in_the_cell": {"In": 16, "Se": 81}, "density_g_per_cm3": 4.79, "youngs_modulus_gpa": 19.719, "mean_coordination": 2.722, "mean_bond_length_angstrom": 2.555, "formation_energy_ev_per_atom": -0.163, "bulk_modulus_gpa": 15.282, "shear_modulus_gpa": 7.673, "failures": [], "structure_from_the_learned_potential": {"cubic_cell_side_angstrom": 14.111, "positions_angstrom": {"In": [[5.298, 8.716, 11.846], [1.093, 10.873, 5.392], [9.172, 4.849, 8.811], [3.103, 8.207, 0.466], [4.52, 4.918, 0.473], [5.825, 7.233, 8.234], [1.719, 10.675, 12.514], [9.009, 8.301, 10.546], [0.364, 11.164, 1.928], [5.252, 0.668, 13.899], [6.069, 1.189, 10.191], [2.629, 9.163, 8.532], [3.08, 13.652, 7.819], [2.499, 0.495, 11.287], [8.989, 11.556, 6.559], [13.954, 12.219, 8.323]], "Se": [[2.696, 11.617, 3.114], [9.443, 4.433, 3.302], [0.626, 9.129, 0.366], [9.707, 6.172, 1.711], [7.642, 10.268, 1.699], [0.505, 8.629, 4.027], [0.524, 4.731, 4.815], [2.857, 6.641, 7.585], [13.028, 5.94, 14.025], [12.584, 9.465, 10.621], [3.04, 2.086, 13.53], [7.824, 10.1, 12.213], [9.172, 12.924, 3.305], [11.844, 0.984, 2.59], [5.769, 5.415, 10.162], [13.783, 2.611, 5.188], [5.607, 7.464, 5.624], [2.805, 4.41, 5.302], [10.612, 10.287, 9.62], [7.483, 1.494, 6.871], [4.959, 13.351, 11.669], [14.08, 1.415, 3.169], [12.048, 1.329, 8.165], [6.984, 3.313, 8.467], [6.926, 6.664, 11.768], [2.705, 8.0, 4.332], [0.422, 2.127, 10.977], [8.445, 5.261, 5.226], [11.376, 10.293, 13.49], [5.719, 13.386, 1.945], [13.595, 6.095, 9.465], [13.924, 13.239, 0.383], [7.365, 1.652, 12.631], [8.675, 8.956, 14.106], [3.715, 1.742, 9.045], [6.506, 2.162, 4.811], [11.156, 10.231, 4.037], [12.265, 6.379, 7.562], [8.22, 9.02, 3.661], [10.864, 6.811, 11.613], [1.984, 13.077, 13.623], [7.82, 11.946, 8.897], [2.236, 5.619, 1.628], [0.398, 4.391, 0.752], [11.209, 2.669, 1.125], [12.423, 2.191, 13.217], [4.22, 10.436, 13.421], [3.014, 7.097, 12.003], [9.726, 13.79, 5.419], [4.372, 1.15, 4.74], [3.284, 2.862, 3.566], [1.512, 8.531, 10.925], [10.448, 13.459, 11.803], [12.927, 11.88, 3.969], [9.824, 4.704, 11.334], [0.991, 13.449, 6.259], [6.2, 3.214, 1.493], [7.07, 10.494, 5.055], [1.951, 12.301, 9.89], [11.912, 6.953, 1.756], [5.19, 9.526, 9.37], [13.109, 11.334, 12.011], [3.829, 9.568, 2.839], [1.563, 5.161, 8.919], [0.137, 1.86, 8.656], [7.698, 3.671, 13.824], [11.63, 13.165, 8.791], [4.925, 12.233, 6.771], [3.983, 3.868, 12.271], [10.929, 11.948, 0.888], [0.138, 9.724, 7.626], [3.666, 10.296, 6.266], [10.8, 1.685, 11.659], [5.436, 7.222, 1.072], [8.304, 0.085, 9.249], [8.522, 7.34, 8.153], [11.111, 4.392, 7.126], [6.047, 5.292, 4.918], [7.715, 0.43, 2.38], [9.329, 13.337, 13.842], [10.948, 9.862, 6.346]]}}, "structure_relaxed_by_dft": {"cubic_cell_side_angstrom": 14.185, "positions_angstrom": {"In": [[5.406, 8.816, 11.922], [1.099, 10.85, 5.403], [9.296, 4.985, 9.113], [3.135, 8.312, 0.428], [4.552, 4.94, 0.292], [5.928, 7.431, 8.142], [1.715, 10.778, 12.573], [9.049, 8.406, 10.652], [0.335, 11.235, 1.863], [5.243, 0.903, 13.934], [5.664, 2.027, 10.562], [2.64, 9.232, 8.619], [3.162, 13.681, 7.778], [2.456, 0.482, 11.187], [8.991, 11.638, 6.689], [14.082, 12.225, 8.329]], "Se": [[2.673, 11.593, 3.113], [9.383, 4.322, 3.268], [0.614, 9.177, 0.328], [9.661, 6.234, 1.878], [7.692, 10.147, 1.716], [0.531, 8.537, 4.071], [0.742, 4.58, 4.87], [2.856, 6.732, 7.544], [12.985, 6.033, 0.153], [12.68, 9.699, 10.632], [2.945, 2.196, 13.465], [7.916, 10.169, 12.407], [9.256, 12.825, 3.429], [11.844, 1.093, 2.572], [5.645, 5.631, 10.082], [13.872, 2.559, 5.304], [5.783, 7.342, 5.489], [3.008, 4.105, 5.274], [10.67, 10.412, 9.673], [8.161, 1.691, 7.469], [5.016, 13.783, 11.559], [14.065, 1.326, 3.272], [12.093, 1.253, 8.131], [7.067, 3.504, 8.692], [6.935, 6.656, 11.748], [2.72, 7.901, 4.257], [0.337, 2.031, 10.907], [8.508, 4.91, 5.351], [11.486, 10.477, 13.571], [5.774, 13.265, 1.587], [13.71, 6.216, 9.445], [14.04, 13.369, 0.358], [7.427, 1.841, 12.679], [8.85, 8.897, 14.183], [3.556, 1.831, 8.854], [6.471, 0.914, 4.891], [11.122, 10.301, 3.992], [12.343, 6.333, 7.547], [8.223, 9.02, 3.743], [10.912, 7.035, 11.868], [2.019, 13.225, 13.633], [7.634, 12.352, 8.833], [2.297, 5.68, 1.537], [0.266, 4.503, 1.121], [11.509, 2.892, 1.123], [12.563, 2.284, 13.267], [4.252, 10.569, 13.471], [3.092, 7.221, 12.048], [9.859, 13.812, 5.421], [4.21, 0.67, 4.524], [3.465, 2.659, 3.445], [1.513, 8.591, 10.991], [10.38, 13.676, 11.973], [12.96, 11.894, 3.928], [9.977, 4.874, 11.633], [1.022, 13.434, 6.236], [6.035, 3.164, 1.521], [7.103, 10.629, 5.01], [2.079, 12.275, 9.847], [11.855, 7.067, 1.967], [5.267, 9.657, 9.416], [13.198, 11.547, 12.082], [3.857, 9.582, 2.829], [1.588, 5.242, 8.888], [0.103, 1.942, 8.579], [7.794, 3.661, 14.142], [11.817, 13.234, 8.969], [4.884, 12.182, 6.573], [3.989, 3.845, 12.072], [10.933, 12.093, 0.911], [0.099, 9.702, 7.645], [3.644, 10.211, 6.296], [10.798, 1.81, 11.827], [5.501, 7.245, 0.906], [8.643, 0.242, 9.286], [8.642, 7.429, 8.248], [11.129, 4.328, 7.355], [6.143, 5.074, 5.071], [7.437, 0.319, 2.617], [9.215, 13.374, 13.989], [10.95, 9.937, 6.299]]}}, "run_times": ["melt and quench on a learned NEP in LAMMPS, and an anneal on PET-MAD-S 1.6, 6 runs (97 to 104 atoms): 1,007 to 1,778 s each on 4 vCPUs (AMD EPYC).", "r²SCAN+rVV10 relaxation in VASP, 6 runs (97 to 104 atoms): 775 to 3,485 s each on 16 vCPUs (AMD EPYC, Intel Xeon).", "a step, with no result, 4 runs: 91 to 154 s each on 16 vCPUs (AMD EPYC, Intel Xeon).", "r²SCAN+rVV10 elastic constants in VASP, 6 runs (97 to 104 atoms): 686 to 1,309 s each on 16 vCPUs (AMD EPYC, Intel Xeon).", "HSE06 levels in VASP, 4 runs (97 to 104 atoms): 242 to 950 s each on 16 vCPUs (AMD EPYC, Intel Xeon).", "r²SCAN optical spectrum in VASP, 4 runs (97 to 104 atoms): 503 to 760 s each on 16 vCPUs (AMD EPYC, Intel Xeon)."]}